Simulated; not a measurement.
{"formula": "TeSe", "space_group": "P2_12_12_1", "property": "refractive index and optical absorption", "method": {"name": "r²SCAN+rVV10 by independent particles, moved to HSE06's gap, without excitons, local fields, phonons or spin–orbit coupling", "program": "dft", "known_error": "In our tests on 54 crystals with direct gaps over 1.2 eV, it missed the refractive index measured below the gap by 3% on average, while Abbe numbers were about a quarter too high, and absorption near the edge was often only half the measured."}, "notes": ["Local fields would lower the index and the absorption most for light polarised perpendicular to its chains. If p, d or f levels of Te form a band edge, spin–orbit coupling mixes them, which can brighten a weak or forbidden transition, though not one that parity forbids, and can shrink the spread between polarisations.", "The onsets share the error of HSE06's gap. In our tests on 150 semiconductors to which it gave 1 to 4 eV, HSE06 missed the measured gap by 0.3 eV on average, and was up to about 1 eV too narrow in ionic ones.", "Coordinates of k are in the reciprocal axes of the conventional cell.", "The remaining notes are on the crystal's structure and ground state.", "Without spin–orbit coupling, a narrow gap in r²SCAN+rVV10 of a compound of Sb, Te, Hg or Tl can be too wide as well as too narrow."], "caution": "Some of these results are doubtful; see the notes after them.", "values": {"refractive_index_at_long_wavelengths": 3.21, "electronic_permittivity": 10.3, "refractive_index_at_589_nm": 4.05, "refractive_index_at_589_nm_by_polarisation": {"along a": 5.07, "along b": 3.18, "along c": 3.67}, "birefringence_at_long_wavelengths": 0.421, "birefringence_at_589_nm": 1.895, "abbe_number": null, "onset_of_direct_absorption_at_1_per_μm_eV": 1.56, "onset_above_band_gap_eV": 0.29, "onset_of_direct_absorption_at_10_per_μm_eV": 1.75, "direct_absorption_at_589_nm_per_μm": 21, "efficiency_of_an_ideal_solar_cell_0.5_μm_thick_by_direct_absorption_percent": 24.0}, "measured": ["Measured on SeTe (phase not stated): refractive index 2.8 (film, at 550 nm)."], "structure": {"cell": {"a": 6.695, "b": 7.568, "c": 11.015}, "sites": [["Te", "4a", 0.2242, 0.0316, 0.396], ["Te", "4a", 0.2333, 0.6391, 0.1926], ["Se", "4a", 0.0915, 0.5733, 0.5513], ["Se", "4a", 0.1206, 0.0679, 0.6167]], "relaxed_in": "r²SCAN+rVV10", "starting_structure": "a calculated one from the Alexandria database"}, "ground_state": {"method": "r²SCAN+rVV10", "program": "dft", "energy_above_hull_meV_per_atom": 83, "magnetic_order": "none"}, "notes_on_the_results": {"notes": ["Every transition is moved up by 0.39 eV, which makes the least direct gap 1.52 eV, as in HSE06. The band gap in HSE06 is 1.27 eV, and without phonons nothing is absorbed between the two.", "The transition across r²SCAN+rVV10's least direct gap, at a point near k = (0, 0.35, 0), is weak: its Kane energy 2|p|²/m is 0.08 eV, as a mean over polarisations (0.00 along a, 0.00 along b and 0.23 along c). The first transition at that point whose mean Kane energy is 1 eV or more lies 1.09 eV higher.", "Some polarisation reaches 1 per μm at 1.54 eV, and at 1.64 eV all of them do, a spread of 0.09 eV. By axis, it is first reached at 1.64 eV along a, 1.54 eV along b and 1.57 eV along c.", "Up to 9 eV, the mean ε₂, smoothed, has peaks of 14 at 3.0 eV and 5.8 at 7.3 eV.", "Light of 589 nm lies above the direct gap, so the index there is the real part of a complex one, which we haven't tested and which can change fast with the wavelength. The mean index doesn't rise from 656 nm to 486, where it is 4.08 and 3.79, so it has no Abbe number.", "Sunlight (AM1.5G) offers 36.8 mA/cm² above the band gap of 1.27 eV, of which a film 500 nm thick on a mirror, with no reflection at its front, absorbs 27.1 by direct transitions. With only the radiative loss of a perfect absorber with that gap, a film's efficiency would be 24.0%.", "Spin–orbit coupling, which is left out, narrows the least direct gap by 0.07 eV, and may move the onsets by as much.", "The remaining notes are on the crystal's structure and ground state.", "Another structure of this formula, one from the Materials Project in space group P1, lies 81 meV per atom below the crystal."]}, "run_times": {"this_property": ["HSE06 single point with band energies (16 atoms, 36 k-points, bands at 7 k-points): 95 s on 32 vCPUs (AMD EPYC).", "r²SCAN+rVV10 single point with independent-particle optics, 2 runs (16 atoms, 72 k-points): 48 s (1 k-point for the optics, 27 empty bands) and 7.7 min (95 empty bands) on 16 vCPUs (AMD EPYC).", "Together these used 3.1 vCPU-hours."]}}